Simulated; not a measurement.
{"formula": "YCuSe2", "space_group": "P2/m", "property": "point defect", "of": {"defect": "N on Se's site", "site": ["Se", "2n", 0.2557, 0.5, 0.1711]}, "method": {"name": "HSE06 supercell at one k-point, with the atoms held where r²SCAN left them after a search in PBEsol, and corrected for its size", "program": "VASP 6.6.1, with our DFT code for the band gap and the permittivities, and pydefect 0.10.1 for the correction"}, "notes": ["Charges from +1 to −1 were calculated, in a supercell of 48 atoms whose images lie 9.5 Å apart. There, at one mean-value k-point, away from Γ, VASP relaxed nine defect structures with PBEsol, and then, with r²SCAN, the best at each charge that the defect held. A relaxation stops, often at its first step in the second functional, once it is predicted to gain under 4 meV more in the first or 8 meV in the second, and that gain is counted. One that runs out of steps may have up to 50 meV left. The size correction (after Kumagai and Oba) uses a static permittivity of 11.6 to 17.1 by axis. Of two sites it is on the one that is lowest at a charge of −1, by 0.01 eV in PBEsol. Its other charges were started only there, and on another site its levels may differ.", "Only the nearest neighbours are listed, so longer bonds may be left out.", "A shallow level's depth isn't the hybrid's own, since the model takes its mass and permittivity from the study in r²SCAN.", "The remaining notes are on the crystal's structure and ground state.", "r²SCAN puts Cu's and Ag's filled d levels too high, so such a compound's gap is typically 0.6 to 1.1 eV too narrow, and can close."], "caution": "Some of these results are doubtful; see the notes after them.", "structure": {"cell": {"a": 6.448, "b": 4.07, "c": 7.048, "beta": 91.22}, "sites": [["Y", "1a", 0, 0, 0], ["Y", "1f", 0, 0.5, 0.5], ["Cu", "2m", 0.3663, 0, 0.3397], ["Se", "2m", 0.2532, 0, 0.6718], ["Se", "2n", 0.2557, 0.5, 0.1711]], "relaxed_in": "r²SCAN", "starting_structure": "a calculated one from the Alexandria database"}, "values": {"host_band_gap_eV": 1.61, "stable_charges": [0, -1], "transition_levels": [{"charges": "0/-1", "above_valence_band_eV": 0.03, "below_conduction_band_eV": 1.58, "kind": "shallow acceptor"}]}, "ground_state": {"method": "r²SCAN", "program": "our DFT code", "energy_above_hull_meV_per_atom": 7, "magnetic_order": "none"}, "notes_on_the_results": {"notes": ["VASP then ran HSE06 on two of the defect's structures and on the perfect cell, with the atoms held. Those are the states that were stable in r²SCAN or might become so, and the hybrid hasn't tested any other charge. The valence-band top is the perfect cell's highest level, moved by r²SCAN's step from its k-point to the true top, and the gap of 1.6 eV is HSE06's by our DFT code.", "As the Fermi level rises through the gap, the defect's charge goes from 0 to −1. (0/−1) is shallow: no deeper state of its hole was found, and a hydrogen-like model with a calculated band mass of 0.5 free-electron masses binds it by roughly 0.03 eV. No positive state was found to be stable in the gap.", "Counting from the valence-band top, the study from r²SCAN's energies, in the same gap, has (0/−1) shallow, about 0.03 eV from the valence-band top by a hydrogen-like model.", "At a charge of −1, it has 2 Cu at 2.03 Å and 3 Y at 2.31 to 2.35 Å, where Se had 2 Cu at 2.45 Å and 3 Y at 2.87 Å, and lies 0.6 Å off the site, and 2 Cu atoms have moved 0.7 to 0.8 Å towards the defect's site.", "In HSE06 some of the charge is in a band at a charge of 0, so that state is left out.", "These further numbers aren't settled. A state at a charge of 0 isn't counted, since some of the charge is in a band. If it is counted, then by HSE06's own states, at 0 and −1, (0/−1) lies 0.09 eV above the valence-band top. The energy of so spread a hole depends on the cell. At its one k-point, the perfect crystal's highest filled level lies 0.15 eV below the valence-band top, and the hole gains up to 0.12 eV by exchange with itself.", "Another form of this crystal is 4 meV per atom lower, so this one may be unstable to a distortion that this supercell can't hold."], "on_the_method": {"known_error": "Only two deep acceptors' levels were checked, which were 0.06 and 0.13 eV deeper than measured."}}, "run_times": {"this_property": ["Our DFT code, r²SCAN single point (8 atoms, 48 k-points): 9 s on 4 vCPUs (Intel Xeon).", "Our DFT code, HSE06 single point with band energies (8 atoms, 105 k-points, bands at 3 k-points): 3.4 min on 16 vCPUs (Intel Xeon).", "Our DFT code, r²SCAN single point with band energies (8 atoms, 96 k-points, bands at 4 k-points): 24 s on 4 vCPUs (Intel Xeon).", "Our DFT code, r²SCAN DFPT Γ-point phonons, permittivity and Born charges with their ground state (8 atoms, 128 k-points, 432-point k-mesh for the density and further k-points of its own for the field's response): 4.1 min on 16 vCPUs (Intel Xeon).", "pydefect, finite-size charge corrections, 9 runs: 2 to 3 s each on 4 vCPUs (AMD EPYC), summing to 24 s.", "Its runs, timed or not, include those on the perfect crystal, and the semilocal search for the defect's structures."]}}